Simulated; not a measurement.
{"formula": "BaMgP2O7", "space_group": "P2_1/c", "property": "Seebeck coefficient against doping and temperature", "of": {"carriers": "holes"}, "method": {"name": "Boltzmann equation at a constant relaxation time, on HSE06's bands with spin–orbit coupling, as our own script fitted them to its levels and r²SCAN's", "program": "The DFT code and BoltzTraP2 26.3.1", "known_error": "In our only tests with gaps over 1 eV in r²SCAN, on three oxides and TiCoSb, whose gaps reach 2.2 eV, it fell short of all 14 measured coefficients, typically by a third. Our checks add no k-points between the lines that a note describes, so a value can occasionally be off by several times what they show, above all where many bands cross near an edge, as in a supercell."}, "notes": ["Each mass is that of one parabolic band with as many holes and the same conductivity or Seebeck coefficient.", "The values without an axis are for grains of all orientations side by side. In so low a symmetry the axes are the conductivity's principal ones, which are found anew at each doping and temperature.", "While one sign of carrier conducts, the coefficient depends on how the relaxation time changes with energy, and not on its length. The second set of values has scattering in proportion to the density of states, which in doped crystals missed measurements by more, nearly always falling short, and sometimes had the wrong sign.", "Doping only moves the Fermi level in the static crystal's bands, which is crude at 10²¹ per cm³. Phonon drag and polarons are left out, and whether the crystal can be so doped or so heated isn't calculated.", "The remaining notes are on the crystal's structure and ground state.", "The gap in r²SCAN is typically 20 to 30% too narrow, by our tests."], "caution": "Some of these results are doubtful; see the notes after them.", "structure": {"cell": {"a": 5.494, "b": 8.567, "c": 13.722, "beta": 112.14}, "sites": [["Ba", "4e", 0.0569, 0.3737, 0.2967], ["Mg", "4e", 0.3339, 0.1643, 0.1243], ["P", "4e", 0.3047, 0.6848, 0.5182], ["P", "4e", 0.3978, 0.5615, 0.1683], ["O", "4e", 0.0664, 0.655, 0.4189], ["O", "4e", 0.2543, 0.6423, 0.0554], ["O", "4e", 0.2934, 0.6353, 0.2471], ["O", "4e", 0.3094, 0.0978, 0.2917], ["O", "4e", 0.3266, 0.5774, 0.6095], ["O", "4e", 0.3244, 0.1084, 0.6531], ["O", "4e", 0.4385, 0.1888, 0.9997]], "relaxed_in": "r²SCAN", "starting_structure": "a measured one from the Crystallography Open Database"}, "values": {"net_doping_per_cm3": [1e+18, 1e+19, 1e+20, 1e+21], "seebeck_coefficient_microvolt_per_K": {"300 K": [748, 550, 352, 152], "600 K": [807, 609, 410, 213], "900 K": [842, 644, 446, 248]}, "seebeck_coefficient_with_scattering_by_density_of_states_microvolt_per_K": {"300 K": [732, 534, 336, 142], "600 K": [799, 600, 402, 206], "900 K": [837, 638, 440, 243]}, "seebeck_coefficient_by_axis_microvolt_per_K": {"best conducting": {"300 K": [749, 551, 352, 144], "600 K": [782, 584, 385, 182], "900 K": [809, 610, 412, 212]}, "second": {"300 K": [758, 559, 362, 182], "600 K": [865, 667, 469, 276], "900 K": [888, 690, 492, 292]}, "third": {"300 K": [716, 518, 322, 152], "600 K": [836, 638, 440, 252], "900 K": [893, 695, 497, 302]}}, "conductivity_over_relaxation_time_1e18_per_ohm_m_s": {"300 K": [0.0019, 0.019, 0.19, 1.7], "600 K": [0.0013, 0.013, 0.13, 1.2], "900 K": [0.001, 0.01, 0.1, 0.95]}, "conductivity_over_relaxation_time_by_axis_1e18_per_ohm_m_s": {"best conducting": {"300 K": [0.0043, 0.043, 0.43, 3.9], "600 K": [0.0026, 0.026, 0.26, 2.3], "900 K": [0.0018, 0.018, 0.17, 1.6]}, "second": {"300 K": [0.0011, 0.011, 0.11, 0.92], "600 K": [0.001, 0.01, 0.1, 0.99], "900 K": [0.001, 0.01, 0.1, 1.0]}, "third": {"300 K": [0.00041, 0.0041, 0.039, 0.29], "600 K": [0.00027, 0.0027, 0.027, 0.25], "900 K": [0.00026, 0.0026, 0.026, 0.25]}}, "fermi_level_below_the_valence_band_top_eV": {"300 K": [-0.17, -0.12, -0.05, 0.01], "600 K": [-0.4, -0.28, -0.16, -0.03], "900 K": [-0.64, -0.46, -0.28, -0.09]}, "conductivity_mass_in_electron_masses": {"300 K": [14, 14, 15, 16], "600 K": [22, 22, 22, 24], "900 K": [28, 28, 28, 30]}, "seebeck_mass_in_electron_masses": {"300 K": [7.2, 7.2, 7.1, 6.2], "600 K": [5.7, 5.7, 5.6, 5.4], "900 K": [5.0, 5.0, 5.0, 4.8]}, "highest_power_factor_over_relaxation_time_1e10_W_per_m_K2_s": {"300 K": 4.2, "600 K": 5.4, "900 K": 5.8}, "doping_at_that_power_factor_per_cm3": {"300 K": 7e+20, "600 K": 1e+21, "900 K": 1e+21}, "seebeck_coefficient_at_that_power_factor_microvolt_per_K": {"300 K": 189, "600 K": 213, "900 K": 248}, "gap_of_these_bands_eV": 7.29}, "ground_state": {"method": "r²SCAN", "program": "dft", "energy_above_hull_meV_per_atom": 0, "magnetic_order": "none"}, "notes_on_the_results": {"notes": ["The holes are so heavy that they may hop rather than move in bands, which the calculation assumes.", "The bands are r²SCAN's, corrected by a fit to HSE06's own levels at 34 k-points. Near the edges the fit misses a point that is left out of it by about 1 meV, on average.", "The bands have a gap of 7.29 eV, against a gap of 6.18 eV in r²SCAN with spin–orbit coupling.", "The sums count the calculated bands' states within 1.2 eV of the band edges, with BoltzTraP2's limit on the Fermi function's argument (fd._FD_XMAX) set to 60. For the second set, our script finds the mean squared velocity at each energy in bins of 0.005 meV, on up to eight randomly shifted k-meshes.", "BoltzTraP2 interpolated the bands from 520 k-points that symmetry leaves distinct, and misses further points near the edges by about 1 meV. The crystal's lattice planes lie up to 12.7 Å apart, so each k-point near a band edge was put on a line of 16 across the zone, at right angles to those planes. As a check, the sums were repeated with lines of half as many, and with a Fourier series that is smoother from one line to the next, each time with other random shifts. That changes the given tables of Seebeck coefficients and conductivities by 4% or less, with a coefficient's size taken as at least 86 μV/K and at most 500.", "The highest power factor is sought among the dopings of 10¹⁷ to 10²¹ per cm³ that give the coefficient the carriers' own sign, and leave the Fermi level within 0.5 eV of the gap. At 600 and 900 K it is still rising at one of those limits."]}, "run_times": {"this_property": ["r²SCAN+SOC single point with band energies, 6 runs (44 atoms, 20 k-points): from 41 s (bands at 4 k-points) to 2.7 min (bands at 45 k-points) on 16 vCPUs (Intel Xeon), summing to 8.4 min.", "Gaussian-process model of a hybrid's correction to the bands, 3 runs: 1 to 2 s each on 4 vCPUs (AMD EPYC), summing to 4 s.", "HSE06+SOC single point with band energies, 5 runs (44 atoms, 6 k-points, bands at 6 k-points, light settings): 3.5 to 6.2 min each on 32 vCPUs (Intel Xeon), summing to 22 min.", "r²SCAN+SOC single point with band energies, 8 runs (44 atoms, 20 k-points): from 1.8 min (bands at 52 k-points) to 5.2 min (bands at 51 k-points) on 16 vCPUs (Intel Xeon), summing to 21 min.", "BoltzTraP2, band interpolation and Boltzmann transport, 3 runs (44 atoms, 28 bands): from 31 s (264 irreducible k-points) to 39 s (520 irreducible k-points) on 4 vCPUs (AMD EPYC), summing to 1.8 min.", "Together these used 20 vCPU-hours."]}}